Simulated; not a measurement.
{"formula": "YPdPtAu", "space_group": "Pmmm", "property": "plasma frequency and Fermi velocity", "method": {"name": "r²SCAN", "program": "The DFT code and BoltzTraP2 26.3.1", "known_error": "In our tests on 28 metals, its plasma frequencies missed the measured ones by 13% in the median and were mostly too high, most of all in the magnets Fe and FeSn, at 1.7 and 2.6 times the measured."}, "notes": ["BoltzTraP2 interpolated the bands from 468 irreducible k-points. The sums over the Fermi surface are at 300 K, without spin–orbit coupling. The plasma frequency is Drude's, unscreened. All electrons are taken to have one mean free path λ, which isn't calculated. Correlations that make electrons heavier are left out."], "structure": {"cell": {"a": 4.004, "b": 4.199, "c": 4.234}, "sites": [["Y", "1a", 0, 0, 0], ["Pd", "1f", 0.5, 0.5, 0], ["Pt", "1d", 0.5, 0, 0.5], ["Au", "1g", 0, 0.5, 0.5]], "relaxed_in": "r²SCAN", "starting_structure": "a calculated one from the Alexandria database"}, "values": {"plasma_frequency_eV": 3.11, "rms_fermi_velocity_1e5_m_per_s": 6.22, "resistivity_times_mean_free_path_1e-16_ohm_m2": 38.8, "lowest_plasma_frequency_eV": 2.9, "highest_plasma_frequency_eV": 3.44, "resistivity_times_mean_free_path_along_best_axis_1e-16_ohm_m2": 26.5, "resistivity_times_mean_free_path_along_worst_axis_1e-16_ohm_m2": 56.3}, "ground_state": {"method": "r²SCAN", "program": "dft", "energy_above_hull_meV_per_atom": 0, "magnetic_order": "none"}, "notes_on_the_results": {"notes": ["The plasma frequency is 3.44 eV along c, 2.97 along a and 2.90 along b, with a root mean square of 3.11. On their own k-mesh, these sums have 0.17 states per eV and atom at the Fermi level.", "The resistivity times λ is 26.5 × 10⁻¹⁶ Ω m² along c, 45.9 along a and 56.3 along b, with a harmonic mean of 38.8."]}, "run_times": {"this_property": ["r²SCAN single point with band energies, 3 runs (4 atoms, 640 k-points): from 10 s (bands at 189 k-points) to 13 s (bands at 468 k-points) on 4 vCPUs (AMD EPYC), summing to 34 s.", "BoltzTraP2, band interpolation and Boltzmann transport, 2 runs (4 atoms, 3 bands): 6 s (189 irreducible k-points) and 6 s (468 irreducible k-points) on 4 vCPUs (AMD EPYC).", "Together these used 3.1 vCPU-minutes."]}}